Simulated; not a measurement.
{"formula": "WNi", "space_group": "P2_1/m", "property": "relaxed structure and formation energy", "method": {"name": "r²SCAN", "program": "our DFT code", "known_error": "On alloys and other crystals with few anions or none in our tests, it missed measured formation enthalpies by 0.05 eV per atom and volumes by 1.5% on average. Its competing phases and elements may have used any of our builds. Put on one zero, their energies agreed within 0.13 meV per atom in nine of ten, but about one magnetic run in fifty ended in another state."}, "notes": ["A learned potential took the relaxation's first steps, and DFT finished it. No distortion of lower symmetry was looked for, except any that an order of spins or orbitals brings, so the crystal may be unstable against one.", "The values with spin–orbit coupling rest on a further run, with no atom moved. All the others leave it out. In our tests on six compounds, our DFT code and VASP differed by 0.01 eV per atom on average in the coupling's effect on the formation energy.", "The hull is built from a list of measured and predicted phases of these elements, in the same method. Most of those were relaxed by a learned potential and then loosely by DFT, which in a few left the potential's cell as it was.", "In our tests the cohesive energies of 22 transition metals missed by 0.4 eV per atom on average, and a compound carries its elements' errors in proportion.", "The states at the Fermi level are averaged over about 0.1 eV.", "The formation energy is relative to bcc W and ferromagnetic fcc Ni.", "Our list of phases has no other structure of this formula, so none was compared."], "structure": {"cell": {"a": 2.603, "b": 4.189, "c": 4.824, "beta": 96.98}, "sites": [["W", "2e", 0.1054, 0.25, 0.3356], ["Ni", "2e", 0.4908, 0.25, 0.863]], "relaxed_in": "r²SCAN", "before_relaxation": {"source": "a calculated one from the Alexandria database", "space_group": "P2_1/m", "cell": {"a": 2.615, "b": 4.115, "c": 5.128, "beta": 103.69}, "sites": [["W", "2e", 0.1587, 0.25, 0.3356], ["Ni", "2e", 0.4394, 0.25, 0.8701]]}}, "values": {"formation_energy_eV_per_atom": 0.061, "energy_above_hull_meV_per_atom": 107, "cohesive_energy_eV_per_atom": 6.25, "band_gap_eV": 0.0, "states_at_fermi_level_per_eV_per_atom": 0.84, "unenhanced_sommerfeld_coefficient_mJ_per_K2_per_mol_of_atoms": 1.97, "density_g_per_cm3": 15.43, "volume_Å3_per_atom": 13.05, "magnetic_order": "none", "formation_energy_with_spin_orbit_eV_per_atom": 0.077, "band_gap_with_spin_orbit_eV": 0.0, "states_at_fermi_level_with_spin_orbit_per_eV_per_atom": 0.83, "dimensions_of_bonding": 3, "is_polar": false, "nearest_neighbours_Å": {"Ni–Ni": 2.47, "W–Ni": 2.58}, "neighbours": {"W": "7 Ni at 2.58 to 2.71 Å and 6 W (2 at 2.60, 2 at 2.72 and 2 at 3.21 Å) [1 more Ni at 3.17 Å]", "Ni": "4 Ni (2 at 2.47 and 2 at 2.60 Å) and 7 W at 2.58 to 2.71 Å"}, "lowest_mixture_of_other_formulas": [{"formula": "WNi3", "space_group": "Pmmn", "share_of_atoms": 0.667, "formation_energy_eV_per_atom": -0.068, "structure_is_by_analogy": true}, {"formula": "W", "share_of_atoms": 0.333}], "energy_above_that_mixture_meV_per_atom": 107}, "notes_on_the_results": {"notes": ["No lower state came from starting with parallel or opposed spins."]}, "run_times": {"relaxation_and_ground_state": ["The learned potential PET-OMat, first guess at the structure, which DFT may not use (4 atoms): 9 s on 4 vCPUs (Intel Xeon).", "Our DFT code, r²SCAN single point, 18 runs: from 3 s (4 atoms, 630 k-points, light settings) to 30 s (4 atoms, 630 k-points, spin-polarised, light settings) on 4 vCPUs, summing to 3.9 min.", "Our DFT code, r²SCAN relaxation, 2 runs (4 atoms): 24 s (700 k-points, 12 steps) and 28 s (720 k-points, 8 steps) on 4 vCPUs (Intel Xeon).", "Our DFT code, r²SCAN relaxation (4 atoms, 4,180 k-points, 8 steps): 19 s on 16 vCPUs (AMD EPYC).", "Our DFT code, r²SCAN single point with band energies (4 atoms, 792 k-points, bands at 1,128 k-points): 10 s on 4 vCPUs (AMD EPYC 9R45).", "Our DFT code, r²SCAN single point with density of states (4 atoms, 2,880 k-points): 19 s on 4 vCPUs (Intel Xeon 6975P-C).", "Our DFT code, r²SCAN+SOC single point with density of states (4 atoms, 2,880 k-points): 4 s on one H100 GPU.", "Together these used 27 vCPU-minutes and 4 s of an H100."]}}